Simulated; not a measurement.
{"formula": "GdBi2O4Cl", "space_group": "P4/mmm", "property": "effective masses", "method": {"name": "r²SCAN without spin–orbit coupling or phonons, as the bare bands' conductivity masses, averaged over each edge's carriers at 300 K", "program": "The DFT code and BoltzTraP2 26.3.1", "known_error": "We have no test on magnets, whose masses depend strongly on the functional."}, "notes": ["A carrier's mass is the harmonic mean over directions.", "The distance to the next band is the least at one k-point, among the states within 0.1 eV of the edge.", "Spin–orbit coupling on its heavy atoms can change the masses markedly.", "The moments are held in their order, which a real crystal may have lost at 300 K. Another order, even of nearly the same energy, can halve or double a heavy mass.", "The remaining notes are on the crystal's structure and ground state.", "The gap in r²SCAN is typically 20 to 30% too narrow, by our tests.", "With spin–orbit coupling a gap in r²SCAN is usually too narrow, so it needn't be nearer the real one than the gap without.", "r²SCAN can choose the wrong magnetic order, or give one to a crystal that really has none."], "caution": "Some of these results are doubtful; see the notes after them.", "values": {"electron_mass_mₑ": 0.3, "electron_masses_by_direction_mₑ": {"in the ab plane": 0.25, "along c": 0.49}, "electron_density_of_states_mass_mₑ": 0.31, "effective_density_of_conduction_states_at_300_K_per_cm3": 4.2e+18, "distance_to_the_next_conduction_band_of_its_spin_eV": 2.27, "hole_mass_mₑ": 1.2, "hole_masses_by_direction_mₑ": {"in the ab plane": 0.81, "along c": 9.5}, "hole_density_of_states_mass_mₑ": 2.6, "effective_density_of_valence_states_at_300_K_per_cm3": 1.1e+20, "distance_to_the_next_valence_band_of_its_spin_eV": 0.05}, "structure": {"cell": {"a": 3.885, "c": 9.02}, "sites": [["Gd", "1a", 0, 0, 0], ["Bi", "2h", 0.5, 0.5, 0.2787], ["O", "4i", 0, 0.5, 0.157], ["Cl", "1b", 0, 0, 0.5]], "relaxed_in": "r²SCAN", "starting_structure": "a measured one from the Crystallography Open Database"}, "ground_state": {"method": "r²SCAN", "program": "dft", "energy_above_hull_meV_per_atom": 0, "magnetic_order": "antiferromagnetic"}, "notes_on_the_results": {"notes": ["HSE06 puts a band edge in another valley, so the masses may differ from these.", "The magnetic cell is twice as large as the crystal's primitive cell. That folds the bands, so the next band can be the same one, brought from another wavevector."]}, "run_times": {"this_property": ["r²SCAN single point with band energies, 6 runs (16 atoms, 147 k-points, spin-polarised): from 11 s (bands at 30 k-points) to 40 s (bands at 320 k-points) on 16 vCPUs, summing to 2.7 min.", "r²SCAN single point with band energies (16 atoms, 147 k-points, bands at 1 k-point, spin-polarised): 14 s on 4 vCPUs (AMD EPYC).", "BoltzTraP2, band interpolation and Boltzmann transport (16 atoms, 8 bands, 560 irreducible k-points): 16 s on 4 vCPUs (AMD EPYC).", "Together these used 45 vCPU-minutes."]}}